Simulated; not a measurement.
{"formula": "V2O5", "space_group": "Cmcm", "property": "point defect", "of": {"defect": "Co on V's site"}, "method": {"name": "r²SCAN+rVV10 supercell at one k-point, searched from several starting structures in PBEsol, corrected for its size, and set against HSE06's band edges", "program": "VASP 6.6.1, with our DFT code for the band edges and the permittivity, and pydefect 0.10.1 for the correction", "known_error": "Twenty-nine levels of Ti to Cu, nearly all in tetrahedral semiconductors, were 0.2 eV from measured ones on average, but both in gaps of over 3.5 eV were 0.8 too high; formation energies were 0.5 eV off for Schottky and Frenkel pairs, nearly all in halides, and a like calculation of neutral oxygen vacancies was 0.8 eV off."}, "notes": ["Charges from +4 to −4 were calculated, in a supercell of 70 atoms whose images lie 9.7 Å apart. There, at one mean-value k-point, away from Γ, VASP relaxed 47 defect structures with PBEsol, and then, with r²SCAN+rVV10, the best at each charge that the defect held. A relaxation stops, often at its first step in the second functional, once it is predicted to gain under 4 meV more in the first or 8 meV in the second, and that gain is counted. One that runs out of steps may have up to 50 meV left. The size correction (after Kumagai and Oba) uses a static permittivity of 3.4 to 17.3 by axis.", "Only the nearest neighbours are listed, so longer bonds may be left out.", "The remaining notes are on the crystal's structure and ground state.", "In our tests on thirteen oxides of pentavalent V, the gap in r²SCAN was from 13% narrower than the measured one to 30% wider, and more often wider."], "caution": "Some of these results are doubtful; see the notes after them.", "structure": {"cell": {"a": 3.529, "b": 9.737, "c": 11.371}, "sites": [["V", "8f", 0, 0.2031, 0.1047], ["O", "4c", 0, 0.2706, 0.25], ["O", "8f", 0, 0.0433, 0.1197], ["O", "8f", 0, 0.2506, 0.5682]], "relaxed_in": "r²SCAN+rVV10", "starting_structure": "a calculated one from the Alexandria database"}, "values": {"stable_charges": null, "transition_levels": null, "formation_energy_with_fermi_level_at_valence_band_top_eV": null, "formation_energy_with_fermi_level_in_mid_gap_eV": null}, "ground_state": {"method": "r²SCAN+rVV10", "program": "our DFT code", "energy_above_hull_meV_per_atom": 58, "magnetic_order": "none"}, "notes_on_the_results": {"notes": ["The band edges are HSE06's, by our DFT code, 3.7 eV apart. Aligned by the mean electrostatic potential, HSE06's valence-band top lies 0.62 eV below r²SCAN+rVV10's, and its conduction-band bottom 0.63 eV above r²SCAN+rVV10's, whose gap is 2.46 eV with the supercell's settings. Unless it is said below, a deep level stays put while those edges move, so its depth changes by that edge's shift.", "The defect's levels aren't settled, since at a charge of +4 the whole cell rearranged. Started from the same rearrangement, the perfect supercell gains nothing that matters in PBEsol, so the rearrangement is the defect's own, and reaches too far for this cell.", "The study goes on without counting those runs of the defect, so none of the numbers below is settled. That leaves no calculated state at a charge of +4, though one there may be stable. It may lie far lower, so any formation energy below may be far too high, and any charge beyond those that were calculated is a guess. As the Fermi level rises through the gap, the defect's charge goes from +3 to +1, then 0, then −1, then −2. (+3/+1) lies 1.14 eV above the valence-band top and 2.56 eV below the conduction-band bottom. It takes more than one electron at once (negative U), and there the charge +2 lies 0.26 eV higher. (+1/0) lies 1.30 eV above the valence-band top and 2.40 eV below the conduction-band bottom. (0/−1) lies 2.51 eV above the valence-band top and 1.19 eV below the conduction-band bottom. (−1/−2) lies 3.30 eV above the valence-band top and 0.40 eV below the conduction-band bottom.", "At a charge of −2, with four unpaired electrons and 66% of the atoms' spin on one Co, it has 4 O at 1.64 to 1.98 Å, where V had 4 O at 1.57 to 1.87 Å. At a charge of −1, with three unpaired electrons and 68% of the atoms' spin on one Co, it has 4 O at 1.60 to 1.91 Å, where V had 4 O at 1.57 to 1.87 Å. At a charge of 0, with two unpaired electrons and 92% of the atoms' spin on one Co and one O, it has 5 O at 1.60 to 1.85 Å, where V had 5 O at 1.57 to 2.02 Å. At a charge of +1, with three unpaired electrons and 68% of the atoms' spin on one Co, it has 5 O at 1.79 to 1.89 Å, where V had 4 O at 1.57 to 1.87 Å, and lies 0.4 Å off the site, and 3 O atoms have moved 0.7 to 0.8 Å off their sites, and two O have formed a bond of 1.39 Å. At a charge of +3, with one unpaired electron and 63% of the atoms' spin on one Co, it has 5 O at 1.74 to 1.93 Å, where V had 5 O at 1.57 to 2.02 Å, and lies 0.3 Å off the site, and one O atom has moved 1.1 Å off its site, and two O have formed a bond of 1.39 Å.", "Formation energy, not settled: 1.81 eV with the Fermi level in mid-gap (−1.76 eV at the valence-band top and 0.23 eV at the conduction-band bottom), with chemical potentials, counted from the elements at 0 K, of −3.27 eV for Co and −8.16 eV for V, in equilibrium with solid V₃O₇ from the Materials Project and solid CoVO₄ from the Materials Project. By these energies the crystal can't form from O₂ at 1000 K and 1 bar (−1.10 eV for O), so the growth that needs the least of that gas is taken, whether or not it is the best. Where the energy is below zero, the defect would form until it had moved the Fermi level.", "At a charge of +3 the defect can capture an electron from the conduction-band bottom, which frees 2.31 eV. Its luminescence isn't settled, since its levels aren't, so these numbers are only for information. The atoms then move, by 8.3 amu^½ Å in mass-weighted distance, and give 0.51 eV to phonons, so the emission peaks at 1.80 eV. By the forces that set off that motion, the phonons' mean energy is 62 meV, and so the Huang–Rhys factor is 8.1. That makes the band 0.42 eV wide at half its height in the cold, and 0.46 eV at 300 K. The two states' parabolas cross 1.6 eV up, which is the classical barrier to capture without light. Any error in HSE06's gap passes into these energies. This capture is at the level (+3/+2), 1.40 eV above the valence-band top and 2.31 eV below the conduction-band bottom. That isn't among the levels above, since the state at a charge of +2 misses being stable by 0.26 eV where it comes nearest. In that state, with two unpaired electrons and 50% of the atoms' spin on one Co, it has 5 O at 1.76 to 1.80 Å, where V had 4 O at 1.57 to 1.87 Å, and lies 0.3 Å off the site, and 3 O atoms have moved 0.6 to 0.7 Å off their sites, and two O have formed a bond of 1.42 Å.", "Where Co has a partly filled d or f shell, its levels are less sure, since r²SCAN misplaces such a shell. The spin isn't settled, since with one unpaired electron the charge of +1 lies only about 0.01 eV higher than with three; and with five unpaired electrons the charge of −1 lies only about 0.04 eV higher than with three.", "These further numbers aren't settled. A state at a charge of +4 isn't counted, since the whole cell rearranged. If it is counted, then by r²SCAN+rVV10's own states, at +4, +3, +2, +1, 0, −1 and −2, (+4/+3) lies 0.70 eV above the valence-band top.", "The remaining notes are on the crystal's structure and ground state.", "The crystal lies 58 meV per atom above another structure of this formula, one from our own calculations in space group P4/n.", "Another structure of this formula, a measured one (COD 2020756) in space group Pmmn, lies 44 meV per atom below the crystal."]}, "run_times": {"this_property": ["Our DFT code, r²SCAN single point, 2 runs (14 atoms): 4 s (48 k-points) and 14 s (192 k-points) on 4 vCPUs (AMD EPYC).", "Our DFT code, r²SCAN single point with band energies, 4 runs (14 atoms, 48 k-points): from 6 s (bands at 10 k-points) to 15 s (bands at 77 k-points) on 4 vCPUs (AMD EPYC), summing to 40 s.", "Our DFT code, HSE06 single point with band energies (14 atoms, 54 k-points, bands at 5 k-points): 76 s on 16 vCPUs (AMD EPYC).", "Our DFT code, r²SCAN single point with band energies (14 atoms, 96 k-points, bands at 4 k-points): 9 s on 4 vCPUs (AMD EPYC).", "Our DFT code, r²SCAN DFPT Γ-point phonons, permittivity and Born charges with their ground state (14 atoms, 80 k-points, further k-points of its own for the field's response): 30 s on 16 vCPUs (Intel Xeon).", "pydefect, finite-size charge corrections, 58 runs: 2 to 5 s each on 4 vCPUs (AMD EPYC), summing to 2.7 min.", "Its runs, timed or not, include those on the perfect crystal, and any on an element, but not those behind its hull of competing phases."]}}